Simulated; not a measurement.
{"material": "amorphous Ge₃₆As₂₀Se₄₄", "family": "selector and phase-change alloys", "design": {"base": "Se", "second": "As", "second_percent": 20, "third": "Ge", "third_percent": 36, "fourth": null, "fourth_percent": 0}, "nominal_atomic_percent": {"As": 20.0, "Ge": 36.0, "Se": 44.0}, "method": "One cell of this glass, which learned potentials quenched from the melt and DFT then relaxed. One cell's values scatter about the glass's. The melts were cooled under a load, which was chosen to bring six trial glasses near their measured densities. So fast a quench leaves more disorder than a real glass has, and the composition may really crystallise or unmix. VASP then calculated the cells in r²SCAN+rVV10 at one k-point, without spin. A cell counts as relaxed if no force is over 0.15 eV/Å. A learned potential proposes how the ions follow a strain or a field, and directions in which it slides are pinned. That can leave one cell's modulus a fifth too high. The moduli are Voigt's averages, an upper bound. Neighbours are counted within 0.4 Å of the sum of their covalent radii but not across four-membered rings, and their means are over the atoms. The mean bond length averages each kind of bond's median. The formation energy is from the elements' crystals and molecules, whose runs had their own cutoff and k-meshes, with no correction. The electrons' responses are plain r²SCAN's. The spectrum is of independent electrons on a finer mesh, with the empty bands raised by HSE06's shift. Tauc's line is fitted where α is 100,000 to 400,000 per cm. The index is at 1550 nm, from that spectrum alone. The index leaves out the defects' absorption, below the Tauc gap or under 0.25 eV in r²SCAN. A nearly gapless cell's index can be a fifth from the others'.", "check_against_measurements": {"summary": "Against measurements on chalcogenide films and glasses, this method's mean error, and its root-mean-square error in a change, were: density 3% low and 4% (32 cases, and 1 with no value); Young's modulus 14% low and 20% (32 cases); index 7% high and 11% (18 cases); dielectric constant κ 4% high and 24% (8 cases, and 2 with no value); Tauc gap 22% low and 29% (27 cases). Over amorphous materials of all sorts, they were 1% high and 2% for 50 bond lengths, and 1% high and 13% for 53 coordination numbers. Between like materials the Tauc gap did no better than predicting no change. There were too few cases to judge dielectric constant κ. No formation energy or thermal conductivity was compared.", "properties": {"density": {"bar": "met", "least_change_taken_as_resolved": "10%"}, "Young's modulus": {"bar": "missed, with an error in a change of 20%, against a bar of 13% and 44% for predicting no change", "least_change_taken_as_resolved": "22%"}, "refractive index": {"bar": "missed, with an error in a change of 11%, against a bar of 3.5% and 22% for predicting no change", "least_change_taken_as_resolved": "13%"}, "mean bond length": {"bar": "missed, with an error in a change of 2.7% among films, against a bar of 2% and 22% for predicting no change", "least_change_taken_as_resolved": "4%"}, "mean coordination number": {"bar": "missed, with an error in a change of 13% (15% among films), against a bar of 10% and 69% for predicting no change", "least_change_taken_as_resolved": "17%"}}, "failed": {"Tauc gap, between like materials": "an error in a change of 29%, against a bar of 9% and 24% for predicting no change"}}, "atoms_in_the_cell": {"As": 20, "Ge": 36, "Se": 44}, "density_g_per_cm3": 4.63, "youngs_modulus_gpa": 27.071, "mean_coordination": 2.96, "mean_bond_length_angstrom": 2.45, "formation_energy_ev_per_atom": -0.091, "static_dielectric_constant": 16.895, "refractive_index": 3.308, "tauc_gap_ev": 0.84, "bulk_modulus_gpa": 22.54, "shear_modulus_gpa": 10.413, "electronic_dielectric_constant": 9.866, "hse06_gap_between_levels_at_gamma_ev": 0.86, "failures": [], "structure_from_the_learned_potential": {"cubic_cell_side_angstrom": 13.919, "positions_angstrom": {"As": [[12.246, 10.033, 5.788], [9.524, 7.647, 3.624], [0.438, 5.972, 2.01], [11.293, 12.397, 11.913], [0.621, 1.75, 7.89], [8.178, 2.628, 13.779], [12.743, 1.29, 4.332], [5.724, 2.831, 0.242], [11.336, 9.332, 3.578], [4.419, 4.675, 3.525], [11.633, 3.748, 6.878], [12.328, 7.269, 1.231], [12.816, 3.716, 4.694], [8.476, 3.771, 3.755], [1.652, 0.536, 9.766], [10.963, 1.404, 6.935], [5.558, 1.479, 2.333], [13.781, 1.817, 2.18], [10.835, 5.751, 2.559], [0.321, 0.149, 5.965]], "Ge": [[4.227, 6.041, 10.505], [7.835, 0.887, 1.641], [9.547, 6.976, 6.025], [3.69, 7.91, 3.522], [0.856, 5.062, 11.63], [4.056, 0.443, 9.259], [7.419, 0.931, 11.718], [0.797, 13.605, 1.548], [7.102, 9.346, 3.553], [0.664, 6.408, 4.466], [3.728, 10.34, 8.316], [2.159, 4.212, 8.37], [13.701, 11.84, 12.506], [0.851, 12.247, 9.101], [9.129, 4.884, 0.867], [7.594, 9.972, 1.146], [5.588, 1.4, 5.95], [9.478, 4.464, 6.007], [5.419, 4.988, 1.275], [10.624, 8.91, 7.254], [4.363, 10.281, 0.818], [11.916, 2.18, 11.19], [6.126, 3.032, 4.127], [2.35, 8.137, 8.774], [11.016, 11.261, 0.196], [2.231, 0.085, 4.427], [2.48, 7.278, 1.42], [7.243, 12.443, 0.75], [10.107, 5.555, 12.524], [12.356, 1.068, 8.89], [10.059, 11.432, 3.73], [8.687, 1.617, 7.818], [5.085, 12.192, 11.639], [6.971, 9.177, 7.811], [7.031, 6.472, 9.984], [13.792, 7.308, 8.221]], "Se": [[1.822, 11.382, 7.136], [8.928, 10.502, 7.805], [7.371, 6.985, 7.019], [8.856, 7.262, 11.416], [4.777, 12.636, 0.8], [3.747, 6.297, 8.013], [1.974, 8.29, 5.08], [3.013, 3.864, 10.778], [1.212, 4.216, 5.321], [11.215, 12.232, 5.63], [7.738, 11.698, 4.077], [13.227, 10.433, 0.461], [5.193, 9.935, 6.422], [12.426, 12.574, 8.864], [3.61, 5.814, 13.853], [6.133, 8.849, 9.977], [1.072, 10.663, 10.858], [5.278, 12.355, 8.994], [10.676, 12.87, 1.919], [5.97, 9.177, 13.463], [7.613, 12.406, 12.209], [9.678, 9.294, 0.216], [2.218, 9.423, 0.358], [4.391, 13.393, 5.153], [2.443, 7.632, 11.094], [5.385, 6.618, 4.52], [11.013, 0.641, 12.857], [1.403, 12.069, 3.22], [7.289, 6.42, 1.005], [10.266, 3.855, 10.793], [11.852, 8.325, 9.227], [4.804, 0.829, 11.519], [2.305, 1.628, 2.475], [13.887, 2.765, 12.252], [12.31, 6.499, 12.849], [8.721, 0.314, 9.776], [1.487, 13.376, 13.246], [9.432, 1.589, 3.341], [12.764, 6.903, 5.947], [7.531, 0.144, 6.357], [4.723, 2.339, 7.973], [13.786, 5.091, 9.239], [4.602, 10.108, 3.221], [7.943, 3.869, 7.763]]}}, "structure_relaxed_by_dft": {"cubic_cell_side_angstrom": 13.961, "positions_angstrom": {"As": [[12.212, 10.012, 5.781], [9.53, 7.678, 3.528], [0.515, 5.908, 1.969], [11.298, 12.535, 11.969], [0.695, 1.74, 7.848], [8.158, 2.651, 13.722], [12.769, 1.158, 4.477], [5.716, 2.906, 0.203], [11.29, 9.412, 3.543], [4.398, 4.707, 3.488], [11.69, 3.783, 6.802], [12.447, 7.265, 1.264], [12.906, 3.611, 4.613], [8.426, 3.809, 3.759], [1.732, 0.598, 9.786], [11.013, 1.446, 7.023], [5.534, 1.523, 2.273], [13.715, 1.39, 2.205], [10.918, 5.773, 2.593], [0.389, 0.023, 6.003]], "Ge": [[4.31, 6.119, 10.586], [7.836, 0.955, 1.576], [9.454, 6.999, 5.926], [3.667, 7.937, 3.502], [0.943, 5.14, 11.614], [4.156, 0.438, 9.335], [7.427, 0.893, 11.764], [0.38, 13.02, 1.59], [7.125, 9.354, 3.567], [0.638, 6.393, 4.421], [3.754, 10.386, 8.502], [2.263, 4.208, 8.44], [13.776, 12.003, 12.488], [0.901, 12.328, 9.211], [9.198, 4.834, 0.952], [7.617, 10.001, 1.138], [5.62, 1.435, 5.994], [9.503, 4.487, 5.97], [5.5, 5.055, 1.291], [10.569, 8.842, 7.2], [4.372, 10.313, 0.785], [12.035, 2.306, 11.221], [6.083, 3.043, 4.134], [2.387, 8.126, 8.64], [10.949, 11.521, 0.265], [2.254, 0.084, 4.39], [2.498, 7.294, 1.404], [7.253, 12.495, 0.836], [10.135, 5.538, 12.624], [12.458, 1.16, 8.962], [9.988, 11.479, 3.797], [8.731, 1.674, 7.87], [5.17, 12.174, 11.649], [6.908, 9.118, 7.772], [7.018, 6.459, 10.058], [13.767, 7.293, 8.08]], "Se": [[1.833, 11.432, 7.258], [8.849, 10.458, 7.592], [7.314, 6.919, 6.99], [8.781, 7.233, 11.595], [4.777, 12.682, 0.831], [3.906, 6.251, 8.075], [1.952, 8.253, 5.094], [3.135, 3.912, 10.866], [1.186, 4.231, 5.378], [11.159, 12.23, 5.683], [7.654, 11.767, 3.993], [13.26, 10.863, 0.711], [5.125, 9.993, 6.488], [12.508, 12.702, 9.054], [3.708, 5.87, 13.873], [6.241, 8.849, 10.009], [1.122, 10.701, 10.961], [5.456, 12.455, 9.035], [10.631, 13.042, 2.039], [5.996, 9.181, 13.484], [7.693, 12.425, 12.327], [9.78, 9.447, 0.199], [2.207, 9.444, 0.347], [4.433, 13.477, 5.174], [2.473, 7.702, 11.036], [5.405, 6.663, 4.458], [11.174, 0.74, 12.928], [1.628, 11.962, 3.311], [7.39, 6.453, 1.032], [10.41, 3.997, 10.755], [11.699, 8.088, 9.146], [4.783, 0.783, 11.64], [2.093, 1.657, 2.546], [0.021, 2.84, 12.329], [12.321, 6.573, 12.923], [8.763, 0.343, 9.818], [1.446, 13.452, 13.446], [9.4, 1.652, 3.299], [12.686, 6.893, 5.722], [7.616, 0.22, 6.338], [4.865, 2.35, 8.071], [13.908, 5.073, 9.229], [4.619, 10.108, 3.188], [7.987, 3.917, 7.766]]}}, "run_times": ["melt and quench on a learned NEP in LAMMPS, and an anneal on PET-MAD-S 1.6, 6 runs (100 atoms): 1,177 to 1,330 s each on 4 vCPUs (AMD EPYC).", "r²SCAN+rVV10 relaxation in VASP, 6 runs (100 atoms): 606 to 2,487 s each on 16 vCPUs (AMD EPYC, Intel Xeon).", "r²SCAN response to a field in VASP, 4 runs (100 atoms): 1,177 to 3,883 s each on 16 vCPUs (AMD EPYC, Intel Xeon).", "r²SCAN+rVV10 force constants in VASP, 4 runs (100 atoms): 424 to 867 s each on 16 vCPUs (AMD EPYC, Intel Xeon).", "r²SCAN+rVV10 elastic constants in VASP, 6 runs (100 atoms): 800 to 2,831 s each on 16 vCPUs (AMD EPYC, Intel Xeon).", "HSE06 levels in VASP, 4 runs (100 atoms): 157 to 226 s each on 16 vCPUs (AMD EPYC, Intel Xeon).", "r²SCAN optical spectrum in VASP, 4 runs (100 atoms): 407 to 798 s each on 16 vCPUs (AMD EPYC, Intel Xeon)."]}